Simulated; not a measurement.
{"material": "HfO2 with Al on 12.5% of the cation sites and compensating vacancies on 3.12% of the O sites, with the dopants in quasi-random arrangement 3, stress-free", "series": ["HfO2 with 4 Al on cation sites and 2 anion vacancies, in a cell of 32 formula units, stress-free: the dopants' arrangement changes", "HfO2 with 2n Al on cation sites and n anion vacancies, in a cell of 32 formula units, with the dopants in quasi-random arrangement 3, stress-free: the number n changes", "HfO2 with 4 X on cation sites and 2 anion vacancies, in a cell of 32 formula units, with the dopants in quasi-random arrangement 3, stress-free: the element X changes"], "method": "Plane-wave PAW DFT in our DFT code, with static nuclei, in a neutral periodic cell of 32 formula units, Hf28Al4O62. Structures were searched with the learned potential PET-MAD, which also proposed the steps, and relaxed on r²SCAN+rVV10's forces at the k-point (¼, ¼, ¼). Values in r²SCAN, PBEsol and LDA are each relaxed again in that functional, on its own lattice, and HSE06's are single points on the r²SCAN+rVV10 structures. Energies, gaps and charges are taken on four k-points that include Γ, after a search for lower electronic states, which also tries spin in the main method, and in the others if the gap is narrow. A gap is between the last filled and the first empty level there, a defect's included. The smooth cutoff is centred at 570 eV, or 510 eV in HSE06. The cell's edges are free and its angles held, but for the monoclinic phase's own. The polar phase's long axis is a, its polar and spacer layers alternate along b, and its polar axis is c. Space groups are those of the pure oxides. Each phase was tested for a plateau by relaxing its atoms further, towards 0.001 eV/Å, and then its cell if they moved, and any fall of over 0.5 meV per formula unit was kept. The cations are in one fixed quasi-random arrangement. Coordinations are Hoppe's effective ones, with their weighted bond lengths. PET-MAD tried each compensating vacancy or guest anion on each site in turn, separately in each stress-free phase. With several such vacancies that reaches only a few of their arrangements, so a phase's lowest one may lie several to tens of meV per formula unit under the one that is given. The search for the tetragonal phase leans against forms in which Hf and Zr lose their eighth bond, and of two searches for a sevenfold phase, one that keeps it whole is preferred to one that half collapses. Two cells' levels are lined up by the mean electrostatic potential at their O atoms. There is no vibrational, surface or interface energy.", "known_errors": ["The checks against measurements give mean differences, for r²SCAN+rVV10 unless another method is named. Our marks were set beforehand. A value's is in brackets, and changes between compositions or stresses have to be within 50% of their size, with 80% going the right way.", "The polar phase's lattice constants, against measured ones of HfO2 with Ce, Y or Zr and of ZrO2: 0.6% off on 16 values (mark 1%). This met our marks.", "The HSE06 gap, against a film of Hf0.5Zr0.5O2: 6% too high on 1 value (mark 10%). This met our marks.", "The tetragonal phase's energy over the monoclinic's at 0 K, against the heats of that change in hot HfO2 and ZrO2: 28% too high on 2 values (mark 30%); the change is 98% off. This missed our marks.", "Whether the dopants with which one lab found a high remanent polarisation (Y, La, Sr, Ba, Nd, Sm and Er) favour polar over monoclinic HfO2, at 6.25%, more than those with a low one (Al, Ga, In, Mg, Co and Ni): 42 of 42 pairs go the right way. This met our marks. The order within either group wasn't tested.", "Which way HfO2's phases move with more Y, Sr, Ba, Mg or Ce, against experiment: 5 of 6 go the right way. This met our marks. The wrong one is Mg's.", "Other dopants weren't checked, nor the effects of vacancies or strain.", "VASP's r²SCAN+rVV10 differs by 6% on 23 energies (of 36 meV per formula unit on average).", "In undoped crystals, on 33 energies (of 47 meV per formula unit on average), the differences from the RPA are 6% for r²SCAN+rVV10, 33% for r²SCAN, 13% for PBEsol, 35% for LDA and 50% for HSE06.", "A doped cell's stress-free phases are searched twice, the second time harder. So a lower form may remain.", "Another quasi-random arrangement of the dopants changed 84 energies between phases by 24% on average, and 28 meV per formula unit at most."], "doubts": ["Some of these results are doubtful; see the notes after them."], "energy_over_the_polar_phase_meV_per_formula_unit": {"monoclinic (P2₁/c)": {"r²SCAN+rVV10": -41.7, "r²SCAN": -50.8, "PBEsol": -55.2, "LDA": -49.3, "HSE06": -58.1, "methods_agree_on_the_sign": "yes"}, "antipolar orthorhombic (Pbca)": {"r²SCAN+rVV10": 15.3, "r²SCAN": 26.5, "PBEsol": 14.6, "LDA": 7.5, "HSE06": 32.7, "methods_agree_on_the_sign": "yes"}, "tetragonal (P4₂/nmc)": {"r²SCAN+rVV10": -21.3, "r²SCAN": -18.4, "PBEsol": -20.0, "LDA": -25.8, "HSE06": -22.8, "methods_agree_on_the_sign": "yes"}}, "lowest_of_these": {"r²SCAN+rVV10": "monoclinic", "r²SCAN": "monoclinic", "PBEsol": "monoclinic", "LDA": "monoclinic", "HSE06": "monoclinic"}, "changes": {"from": "HfO2 with Al on 12.5% of the cation sites and compensating vacancies on 3.12% of the O sites, stress-free", "the polar phase's own energy, in meV per formula unit": {"r²SCAN+rVV10": -27.3, "r²SCAN": -28.5, "PBEsol": -26.6, "LDA": -27.0, "HSE06": -29.7, "methods_agree_on_the_sign": "yes"}, "the monoclinic (P2₁/c) phase's energy over the polar phase's, in meV per formula unit": {"r²SCAN+rVV10": 11.2, "r²SCAN": 8.2, "PBEsol": 9.0, "LDA": 10.5, "HSE06": 3.1, "methods_agree_on_the_sign": "yes", "note": "In the other case a lower cell wasn't counted."}, "the antipolar orthorhombic (Pbca) phase's energy over the polar phase's, in meV per formula unit": {"r²SCAN+rVV10": 19.0, "r²SCAN": 19.3, "PBEsol": 17.3, "LDA": 16.4, "HSE06": 19.8, "methods_agree_on_the_sign": "yes", "note": "In the other case a lower cell wasn't counted."}, "the tetragonal (P4₂/nmc) phase's energy over the polar phase's, in meV per formula unit": {"r²SCAN+rVV10": 26.1, "r²SCAN": 29.3, "PBEsol": 25.7, "LDA": 25.7, "HSE06": 29.8, "methods_agree_on_the_sign": "yes", "note": "In the other case the tetragonal cell has lost many of its eighth bonds, and a lower cell wasn't counted."}, "the polar phase's gap, in eV": {"r²SCAN+rVV10": 0.37, "r²SCAN": 0.36, "PBEsol": 0.29, "LDA": 0.32, "HSE06": 0.34, "methods_agree_on_the_sign": "yes", "note": "In the other case a lower cell wasn't counted."}, "the polar phase's last filled and first empty levels, in eV": {"HSE06": [-0.02, 0.32]}}, "phases": {"polar orthorhombic (Pca2₁)": {"search": "PET-MAD relaxed 299 starts, of which 181 kept this phase, and r²SCAN+rVV10 refined 16.", "r²SCAN+rVV10": {"a_b_c_A": [5.22, 4.98, 5.049], "volume_per_cation_site_A3": 32.82, "by_element": {"Al": {"coordination": 5.0, "bond_A": 1.883, "bader_charge_e": 2.59}, "Hf": {"coordination": 6.4, "bond_A": 2.114, "bader_charge_e": 2.73}, "O": {"coordination": 3.1, "bond_A": 2.077, "bader_charge_e": -1.4}}, "mean_anion_shifts_from_fluorite_A": {"tetragonal_along_a": 0.344, "polar_along_c": 0.175, "antipolar_along_c": 0.259}, "rms_shift_from_the_pure_phase_A": 0.28}, "r²SCAN": {"a_b_c_A": [5.265, 4.993, 5.071]}, "PBEsol": {"a_b_c_A": [5.218, 4.983, 5.049]}, "LDA": {"a_b_c_A": [5.161, 4.942, 5.004]}, "gap_eV": {"r²SCAN+rVV10": 4.72, "r²SCAN": 4.79, "PBEsol": 4.16, "LDA": 4.13, "HSE06": 5.85}, "lowest_sites_found": [{"what": "anion vacancy", "bonded_sites": ["Al", "Al", "Hf"], "nearest_dopant_A": 2.0, "nearest_vacancy_A": 3.0}, {"what": "anion vacancy", "bonded_sites": ["Al", "Hf", "Hf"], "nearest_dopant_A": 2.0, "nearest_vacancy_A": 3.0}]}, "monoclinic (P2₁/c)": {"search": "PET-MAD relaxed 187 starts, of which 180 kept this phase, and r²SCAN+rVV10 refined 12.", "r²SCAN+rVV10": {"a_b_c_A": [5.248, 5.086, 5.101], "angles_deg": [90.0, 90.0, 99.6], "volume_per_cation_site_A3": 33.56, "by_element": {"Al": {"coordination": 5.1, "bond_A": 1.906, "bader_charge_e": 2.59}, "Hf": {"coordination": 6.5, "bond_A": 2.113, "bader_charge_e": 2.72}, "O": {"coordination": 3.2, "bond_A": 2.084, "bader_charge_e": -1.39}}}, "r²SCAN": {"a_b_c_A": [5.264, 5.101, 5.111], "angles_deg": [90.0, 90.0, 99.7]}, "PBEsol": {"a_b_c_A": [5.245, 5.086, 5.107], "angles_deg": [90.0, 90.0, 99.8]}, "LDA": {"a_b_c_A": [5.191, 5.039, 5.07], "angles_deg": [90.0, 90.0, 99.8]}, "gap_eV": {"r²SCAN+rVV10": 4.2, "r²SCAN": 4.27, "PBEsol": 3.73, "LDA": 3.66, "HSE06": 5.36}, "last_filled_and_first_empty_levels'_shifts_from_the_polar_phase_eV": {"HSE06": [0.14, -0.35]}, "lowest_sites_found": [{"what": "anion vacancy", "bonded_sites": ["Al", "Al", "Hf"], "nearest_dopant_A": 2.0, "nearest_vacancy_A": 2.8}, {"what": "anion vacancy", "bonded_sites": ["Al", "Hf", "Hf"], "nearest_dopant_A": 2.0, "nearest_vacancy_A": 2.8}]}, "antipolar orthorhombic (Pbca)": {"search": "PET-MAD relaxed 171 starts, of which 168 kept this phase, and r²SCAN+rVV10 refined 14.", "r²SCAN+rVV10": {"a_b_c_A": [5.17, 4.958, 5.008], "volume_per_cation_site_A3": 32.09, "by_element": {"Al": {"coordination": 5.6, "bond_A": 1.953, "bader_charge_e": 2.59}, "Hf": {"coordination": 6.6, "bond_A": 2.123, "bader_charge_e": 2.72}, "O": {"coordination": 3.3, "bond_A": 2.097, "bader_charge_e": -1.4}}}, "r²SCAN": {"a_b_c_A": [5.192, 4.975, 5.023]}, "PBEsol": {"a_b_c_A": [5.17, 4.96, 5.009]}, "LDA": {"a_b_c_A": [5.126, 4.918, 4.964]}, "gap_eV": {"r²SCAN+rVV10": 4.58, "r²SCAN": 4.72, "PBEsol": 4.06, "LDA": 4.0, "HSE06": 5.76}, "last_filled_and_first_empty_levels'_shifts_from_the_polar_phase_eV": {"HSE06": [0.01, -0.07]}, "lowest_sites_found": [{"what": "anion vacancy", "bonded_sites": ["Al", "Al", "Hf"], "nearest_dopant_A": 2.0, "nearest_vacancy_A": 6.2}, {"what": "anion vacancy", "bonded_sites": ["Al", "Al", "Hf", "Hf"], "nearest_dopant_A": 2.2, "nearest_vacancy_A": 6.2}]}, "tetragonal (P4₂/nmc)": {"search": "PET-MAD relaxed 267 starts, of which 242 kept this phase, and r²SCAN+rVV10 refined 11.", "r²SCAN+rVV10": {"a_b_c_A": [5.159, 5.025, 5.046], "volume_per_cation_site_A3": 32.69, "by_element": {"Al": {"coordination": 4.6, "bond_A": 1.837, "bader_charge_e": 2.58}, "Hf": {"coordination": 6.6, "bond_A": 2.127, "bader_charge_e": 2.73}, "O": {"coordination": 3.1, "bond_A": 2.08, "bader_charge_e": -1.4}}, "rms_shift_from_the_pure_phase_A": 0.4, "share_of_Hf_and_Zr_with_eight_bonds_of_those_that_vacancies_allow": 0.48}, "r²SCAN": {"a_b_c_A": [5.18, 5.036, 5.059]}, "PBEsol": {"a_b_c_A": [5.155, 5.025, 5.047]}, "LDA": {"a_b_c_A": [5.1, 4.984, 5.005]}, "gap_eV": {"r²SCAN+rVV10": 4.76, "r²SCAN": 4.79, "PBEsol": 4.2, "LDA": 4.15, "HSE06": 5.95}, "last_filled_and_first_empty_levels'_shifts_from_the_polar_phase_eV": {"HSE06": [0.07, 0.17]}, "lowest_sites_found": [{"what": "anion vacancy", "bonded_sites": ["Al", "Al", "Hf", "Hf"], "nearest_dopant_A": 2.1, "nearest_vacancy_A": 6.3}, {"what": "anion vacancy", "bonded_sites": ["Al", "Hf", "Hf", "Hf"], "nearest_dopant_A": 2.1, "nearest_vacancy_A": 6.3}]}, "non-polar orthorhombic (Pbcn)": {"search": "PET-MAD relaxed 227 starts, of which 193 kept this phase, and r²SCAN+rVV10 refined 18.", "not_found": "In r²SCAN+rVV10 it relaxed to a structure nearer to the tetragonal phase. It ended 0.40 Å rms from the pure tetragonal phase, with 5 atoms over 0.7 Å from its sites, and 16% of the way to the monoclinic phase. That end lies at -1.3 meV per formula unit from the polar phase."}}, "r²SCAN+rVV10_structure_of_the_polar_phase": {"cell_A": [[10.44, 0.0, 0.0], [0.0, 9.96, 0.0], [0.0, 0.0, 10.099]], "fractional_positions": {"Al": "0.0232 0.9808 0.0306; 0.3172 0.2140 0.5243; 0.2142 0.5457 0.2353; 0.7153 0.0055 0.7651", "Hf": "0.0332 0.0174 0.4848; 0.9883 0.2423 0.2295; 0.9796 0.2479 0.7518; 0.0167 0.5168 0.9968; 0.9867 0.5111 0.5150; 0.9785 0.7387 0.2611; 0.9855 0.7741 0.7662; 0.2368 0.0150 0.2452; 0.2400 0.0095 0.7424; 0.2470 0.2382 0.9803; 0.2329 0.5031 0.7357; 0.2623 0.7449 0.9872; 0.2620 0.7358 0.4946; 0.5068 0.0036 0.0041; 0.5274 0.9954 0.5013; 0.4980 0.2363 0.2641; 0.4944 0.2510 0.7622; 0.5100 0.5095 0.9954; 0.5087 0.4951 0.4920; 0.4762 0.7339 0.2452; 0.4836 0.7367 0.7396; 0.7384 0.0055 0.2390; 0.7637 0.2296 0.9876; 0.7768 0.2322 0.4944; 0.7309 0.5041 0.2521; 0.7342 0.5141 0.7486; 0.7622 0.7469 0.0025; 0.7694 0.7653 0.5259", "O": "0.1269 0.1257 0.0963; 0.1168 0.1451 0.3474; 0.1825 0.1240 0.5849; 0.1256 0.1570 0.8414; 0.1278 0.3950 0.1699; 0.0796 0.3969 0.6530; 0.1723 0.4110 0.9105; 0.1287 0.6549 0.1221; 0.0985 0.6012 0.3672; 0.1332 0.6407 0.6163; 0.1128 0.6461 0.8690; 0.0645 0.9049 0.1866; 0.1863 0.8951 0.4074; 0.0755 0.9161 0.6665; 0.1637 0.9094 0.9212; 0.3737 0.1462 0.1340; 0.3751 0.0931 0.3852; 0.4181 0.1098 0.6338; 0.3608 0.1013 0.8817; 0.3996 0.3388 0.4167; 0.3269 0.3370 0.6684; 0.4178 0.3441 0.9290; 0.3693 0.5985 0.1158; 0.3362 0.6028 0.3547; 0.3841 0.6002 0.6125; 0.3633 0.6048 0.8633; 0.3236 0.8550 0.1550; 0.4381 0.8268 0.4266; 0.3226 0.8406 0.6666; 0.4274 0.8414 0.9139; 0.6333 0.1411 0.1229; 0.6229 0.1332 0.3755; 0.6683 0.1264 0.6256; 0.6049 0.1299 0.8751; 0.5522 0.4035 0.1699; 0.6658 0.3841 0.4096; 0.5762 0.4019 0.6634; 0.6675 0.3937 0.9071; 0.6309 0.6380 0.1199; 0.5917 0.6202 0.3622; 0.6348 0.6383 0.6163; 0.6135 0.6437 0.8701; 0.5645 0.9055 0.1773; 0.6865 0.9018 0.4151; 0.5814 0.8976 0.6744; 0.6764 0.9100 0.9300; 0.8879 0.0921 0.0992; 0.8716 0.1055 0.3560; 0.9261 0.1401 0.5952; 0.8402 0.1216 0.8351; 0.8172 0.3364 0.1652; 0.9393 0.3541 0.3971; 0.8333 0.3747 0.6430; 0.9264 0.3468 0.9262; 0.8882 0.5930 0.1393; 0.8399 0.6128 0.3927; 0.8872 0.6315 0.6450; 0.8623 0.6091 0.8866; 0.8142 0.8301 0.1834; 0.9390 0.8395 0.4377; 0.8204 0.8715 0.6937; 0.9295 0.8525 0.9451"}}, "notes_on_the_results": {"doubts": ["The cell that is listed as tetragonal is so only on average. It has distorted with the cell's own period, and only 48% of the Hf and Zr that could have eight bonds keep them. An undistorted tetragonal phase would lie higher."]}, "run_times": ["one phase's search with PET-MAD, and its r²SCAN+rVV10 relaxations in our DFT code, 5 runs (94 atoms): 1,165 to 2,493 s each on 4 vCPUs (AMD EPYC).", "one phase's search with PET-MAD, and its r²SCAN+rVV10 relaxations in our DFT code, 5 runs (94 atoms): 1,634 to 9,377 s each on 8 vCPUs (AMD EPYC, Intel Xeon).", "tighter r²SCAN+rVV10 relaxations of the phases in our DFT code, 4 runs (94 atoms): 84 to 184 s each on 8 vCPUs (Intel Xeon).", "r²SCAN+rVV10 single points in our DFT code, with a search for lower electronic states and Bader charges (94 atoms): 1,607 s on 8 vCPUs (Intel Xeon).", "the phases, bands and saddle relaxed again in r²SCAN, in our DFT code, with steps from PET-MAD (94 atoms): 312 s on 8 vCPUs (AMD EPYC).", "tighter r²SCAN relaxations of the phases in our DFT code (94 atoms): 476 s on 8 vCPUs (Intel Xeon).", "r²SCAN single points in our DFT code, with a search for lower electronic states (94 atoms): 467 s on 8 vCPUs (AMD EPYC).", "the phases, bands and saddle relaxed again in PBEsol, in our DFT code, with steps from PET-MAD (94 atoms): 151 s on 8 vCPUs (AMD EPYC).", "tighter PBEsol relaxations of the phases in our DFT code (94 atoms): 190 s on 8 vCPUs (AMD EPYC).", "PBEsol single points in our DFT code, with a search for lower electronic states (94 atoms): 299 s on 8 vCPUs (Intel Xeon).", "the phases, bands and saddle relaxed again in LDA, in our DFT code, with steps from PET-MAD (94 atoms): 190 s on 8 vCPUs (AMD EPYC).", "tighter LDA relaxations of the phases in our DFT code (94 atoms): 157 s on 8 vCPUs (AMD EPYC).", "LDA single points in our DFT code, with a search for lower electronic states (94 atoms): 217 s on 8 vCPUs (Intel Xeon).", "HSE06 single points in our DFT code, with a search for lower electronic states (94 atoms): 1,731 s on 16 vCPUs (AMD EPYC)."]}